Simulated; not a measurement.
{"formula": "Sc2FeCu", "space_group": "P4/mmm", "property": "Bader charges", "method": {"name": "r²SCAN, with Bader's analysis of the density", "program": "our DFT code", "known_error": "In our tests on over 100 crystals, our DFT code's and VASP's mean charges of an element differed by 0.01 e in the median, and by about 0.3 e at most, in perchlorates, where our DFT code's match a calculation with all the electrons."}, "notes": ["A Bader charge is not an oxidation state: in a salt it's usually smaller, and in an alloy it also counts how the atoms share the space.", "Our own script averages the atoms' charges, and gives any maximum of the density on a bond between two like atoms of a non-metal or metalloid to those atoms.", "Electrons between the atoms, as in an electride, count as an atom's unless the density has a maximum there.", "The remaining notes are on the crystal's structure and ground state.", "r²SCAN puts the magnetic metals Cr, Fe and Co too low in energy beside many of their compounds, so one that has been made can seem unstable, most of all where that element is among its competing phases.", "r²SCAN can give a metal moments that are too large, or that the real one lacks, and can choose the wrong order."], "structure": {"cell": {"a": 3.194, "c": 6.588}, "sites": [["Sc", "2g", 0, 0, 0.2446], ["Fe", "1c", 0.5, 0.5, 0], ["Cu", "1d", 0.5, 0.5, 0.5]], "relaxed_in": "r²SCAN", "starting_structure": "a calculated one from the Alexandria database"}, "values": {"mean_charges_e": {"Sc": 1.41, "Fe": -1.44, "Cu": -1.37}, "mean_basin_volumes_Å3": {"Sc": 11.6, "Fe": 22.1, "Cu": 22.0}}, "ground_state": {"method": "r²SCAN", "program": "our DFT code", "energy_above_hull_meV_per_atom": 112, "magnetic_order": "ferromagnetic"}, "run_times": {"this_property": ["Our DFT code, r²SCAN single point with Bader charges (4 atoms, 3,150 k-points, spin-polarised): 75 s on 4 vCPUs (AMD EPYC)."]}}